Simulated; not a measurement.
{"material": "monolayer arsenene on IrO₂(110)", "family": "contacts to monolayer semiconductors", "design": {"channel": "arsenene", "contact": "IrO2", "face": null}, "system": "monolayer arsenene on IrO₂(110)", "channel": "arsenene", "contact": "IrO₂", "contact_structure": "rutile", "contact_face": "(110)", "method": "One unstrained sheet on a slab of the contact, relaxed in r²SCAN+rVV10 by our DFT code, with 0.1 eV of Gaussian smearing, from a structure that the learned potential PET-MAD had chosen and relaxed. The free sheet's HSE06 band edges, with spin–orbit shifts from r²SCAN in VASP, are placed by the electrostatic potential at the sheet's innermost atoms. The values are the cells' weighted mean.", "check_against_measurements": {"summary": "Against published spectra of 18 monolayers on clean conductors (such as those of Bruix et al.), hole barriers were 0.20 eV off (root mean square, and 0.64 at worst), and the change from one channel to another 0.13 eV off, while three monolayer transistors' electron barriers (Xing et al. and Liu et al.) were 0.16 to 0.63 eV under the calculated ones. The change from one contact to another is much less sure: in those spectra it was 0.23 eV off, no better than predicting no change (0.20), and in devices, mostly of thicker flakes that were calculated as one sheet, it was 0.34 eV off against 0.42, a gain that rests on one laboratory's series, with only 5 of 14 large calculated changes measured at half their size or more. One more measured contact gave no result, as its relaxation didn't settle. A later comparison, with one spectrum each of MoSSe, WSSe, PtTe₂, phosphorene, arsenene and PbI₂ (such as that of Sakano et al.), was worse: their hole barriers were 0.38 eV off (0.73 for phosphorene), and a change of channel 0.41 eV, against 0.73 for predicting none. Beyond those, only the dichalcogenides of Mo and W, PtSe₂, InSe and GaSe were compared. The other properties, the metallic compounds and most of the other contacts weren't.", "properties": {"electron barrier": {"bar": "missed, with an error of 0.23 eV in a change of contact in spectra, against 0.20 for predicting no change, though it met the bar in devices and, over all the spectra, for a change of channel", "least_change_taken_as_resolved": "0.45 eV"}, "hole barrier": {"bar": "missed, with an error of 0.23 eV in a change of contact in spectra, against 0.20 for predicting no change, though it met the bar in devices and, over all the spectra, for a change of channel", "least_change_taken_as_resolved": "0.45 eV"}}, "failed": {"a barrier's change between two contacts, against spectra": "an error in a change of 0.23 eV, against a bar of 0.40 and 0.20 for predicting no change, though it beat that against devices"}}, "limits": "This is an ideal, clean and static contact to an undoped sheet, unlike a metal that is evaporated straight onto one. The free sheet's edges are moved rigidly, which leaves out the contact's screening of the gap and the mixing of their states. Barriers read from transistors can be far lower. Only pure Fe, Co and Ni have spin, and no charge density wave is looked for, though a contact's free top layer can relax into one. The sheet can shift one thin slab's work function by up to about 0.3 eV.", "caution": "Some of these results are doubtful; see the notes after them.", "definitions": "The electron barrier is the sheet's conduction edge less the Fermi level, and the hole barrier the Fermi level less its valence edge. The spacing is between the two facing planes of atoms. The work of separation parts the two without letting either relax.", "free_sheet": {"structure": "buckled honeycomb", "lattice_A": [3.559, 3.559], "ionisation_energy_eV": 5.683, "electron_affinity_eV": 3.578}, "values": {"electron_barrier_eV": 0.603, "hole_barrier_eV": 1.502, "work_function_of_slab_underside_eV": 5.972, "vacuum_level_change_on_adding_sheet_eV": -1.616, "rigid_work_of_separation_J_per_m2": 1.572, "spacing_between_outer_planes_A": 1.47}, "cells": [{"contact_thickness": "9 planes", "contact_strains": [-0.0151, -0.0245], "area_A2": 76.8, "weight": 0.5, "values": {"electron_barrier_eV": 0.609, "hole_barrier_eV": 1.495, "work_function_of_slab_underside_eV": 5.975, "vacuum_level_change_on_adding_sheet_eV": -1.613, "rigid_work_of_separation_J_per_m2": 1.602, "spacing_between_outer_planes_A": 1.468}, "largest_force_eV_per_A": 0.037, "structure_from_learned_potential": {"cell_A": [[0.0, 6.165, 0.0], [-12.458, -3.083, 0.0], [0.0, 0.0, 25.864]], "symbols": ["As", "As", "As", "As", "As", "As", "As", "As", "As", "As", "As", "As", "As", "As", "O", "O", "O", "O", "O", "O", "O", "O", "O", "O", "O", "O", "Ir", "Ir", "Ir", "Ir", "Ir", "Ir", "Ir", "Ir", "O", "O", "O", "O", "O", "O", "O", "O", "O", "O", "O", "O", "O", "O", "O", "O", "Ir", "Ir", "Ir", "Ir", "Ir", "Ir", "Ir", "Ir", "O", "O", "O", "O", "O", "O", "O", "O", "O", "O", "O", "O", "O", "O", "O", "O", "Ir", "Ir", "Ir", "Ir", "Ir", "Ir", "Ir", "Ir", "O", "O", "O", "O"], "positions_A": [[-19.681, 0.29, 17.335], [-17.736, 1.231, 18.533], [-15.968, 0.117, 17.172], [-14.413, 1.365, 18.544], [-17.674, 3.375, 17.336], [-15.771, 4.511, 18.864], [-12.449, 0.215, 17.632], [-10.486, 1.368, 18.544], [-14.479, 3.337, 17.127], [-12.436, 4.124, 18.414], [-8.933, 0.115, 17.17], [-7.162, 1.227, 18.53], [-10.42, 3.331, 17.116], [-9.158, 4.513, 18.859], [0.001, -0.039, 15.785], [-6.352, -0.029, 15.809], [-0.002, 3.113, 15.866], [-6.099, 3.055, 15.812], [-1.907, 4.623, 14.647], [-8.143, -1.55, 14.652], [-1.905, 1.579, 14.604], [-8.148, 1.585, 14.681], [-10.549, 1.54, 14.645], [-4.307, 4.666, 14.679], [-10.552, -1.503, 14.6], [-4.312, 1.532, 14.655], [-3.063, 0.025, 14.671], [-9.312, 0.021, 14.689], [-3.143, 3.103, 14.69], [-9.395, 3.109, 14.67], [0.001, 4.634, 14.54], [-6.219, -1.545, 14.547], [0.001, 1.533, 14.548], [-6.235, 1.537, 14.547], [0.0, 0.0, 13.313], [-6.229, 0.0, 13.313], [0.0, 3.082, 13.313], [-6.229, 3.082, 13.313], [-9.344, 3.082, 12.66], [-3.114, 0.0, 12.66], [-9.344, 0.0, 12.66], [-3.114, 3.082, 12.66], [-11.267, 1.541, 11.373], [-5.038, 4.624, 11.373], [-11.267, -1.541, 11.373], [-5.038, 1.541, 11.373], [-7.42, 1.541, 11.373], [-1.191, 4.624, 11.373], [-7.42, -1.541, 11.373], [-1.191, 1.541, 11.373], [0.0, 0.0, 11.377], [-6.229, 0.0, 11.377], [0.0, 3.082, 11.377], [-6.229, 3.082, 11.377], [-9.344, 1.541, 11.377], [-3.114, 4.624, 11.377], [-9.344, -1.541, 11.377], [-3.114, 1.541, 11.377], [-9.344, 3.082, 10.135], [-3.114, 0.0, 10.135], [-9.344, 0.0, 10.135], [-3.114, 3.082, 10.135], [-6.229, 3.082, 9.438], [-12.458, 3.082, 9.438], [-6.229, 0.0, 9.438], [-12.458, 0.0, 9.438], [-8.152, 1.541, 8.087], [-1.923, 4.624, 8.087], [-8.152, -1.541, 8.087], [-1.923, 1.541, 8.087], [-4.306, 1.541, 8.087], [-10.535, 1.541, 8.087], [-4.306, 4.624, 8.087], [-10.535, -1.541, 8.087], [-9.344, 3.082, 8.179], [-3.114, 0.0, 8.179], [-9.344, 0.0, 8.179], [-3.114, 3.082, 8.179], [-6.229, 1.541, 8.179], [-12.458, 1.541, 8.179], [-6.229, 4.624, 8.179], [-12.458, -1.541, 8.179], [-6.229, 3.082, 7.0], [-12.458, 3.082, 7.0], [-6.229, 0.0, 7.0], [-12.458, 0.0, 7.0]]}, "structure_after_dft": {"cell_A": [[0.0, 6.165, 0.0], [-12.458, -3.083, 0.0], [0.0, 0.0, 25.864]], "symbols": ["As", "As", "As", "As", "As", "As", "As", "As", "As", "As", "As", "As", "As", "As", "O", "O", "O", "O", "O", "O", "O", "O", "O", "O", "O", "O", "Ir", "Ir", "Ir", "Ir", "Ir", "Ir", "Ir", "Ir", "O", "O", "O", "O", "O", "O", "O", "O", "O", "O", "O", "O", "O", "O", "O", "O", "Ir", "Ir", "Ir", "Ir", "Ir", "Ir", "Ir", "Ir", "O", "O", "O", "O", "O", "O", "O", "O", "O", "O", "O", "O", "O", "O", "O", "O", "Ir", "Ir", "Ir", "Ir", "Ir", "Ir", "Ir", "Ir", "O", "O", "O", "O"], "positions_A": [[-19.676, 0.303, 17.325], [-17.737, 1.252, 18.549], [-15.963, 0.132, 17.203], [-14.393, 1.399, 18.552], [-17.67, 3.386, 17.318], [-15.768, 4.516, 18.881], [-12.449, 0.239, 17.63], [-10.504, 1.397, 18.551], [-14.428, 3.385, 17.145], [-12.444, 4.198, 18.538], [-8.935, 0.135, 17.198], [-7.151, 1.246, 18.545], [-10.477, 3.38, 17.14], [-9.144, 4.522, 18.874], [0.01, -0.034, 15.787], [-6.355, -0.026, 15.794], [-0.001, 3.115, 15.869], [-6.098, 3.058, 15.796], [-1.9, 4.63, 14.635], [-8.131, -1.549, 14.614], [-1.899, 1.57, 14.592], [-8.135, 1.581, 14.641], [-10.554, 1.547, 14.632], [-4.32, 4.663, 14.641], [-10.555, -1.511, 14.588], [-4.324, 1.534, 14.613], [-3.077, 0.024, 14.681], [-9.316, 0.021, 14.703], [-3.138, 3.103, 14.704], [-9.379, 3.107, 14.681], [0.002, 4.639, 14.537], [-6.22, -1.544, 14.53], [0.003, 1.53, 14.542], [-6.235, 1.538, 14.53], [0.0, 0.0, 13.317], [-6.229, 0.0, 13.317], [0.0, 3.082, 13.317], [-6.229, 3.082, 13.317], [-9.344, 3.082, 12.654], [-3.114, 0.0, 12.654], [-9.344, 0.0, 12.654], [-3.114, 3.082, 12.654], [-11.267, 1.541, 11.372], [-5.038, 4.624, 11.372], [-11.267, -1.541, 11.372], [-5.038, 1.541, 11.372], [-7.42, 1.541, 11.372], [-1.191, 4.624, 11.372], [-7.42, -1.541, 11.372], [-1.191, 1.541, 11.372], [0.0, 0.0, 11.376], [-6.229, 0.0, 11.376], [0.0, 3.082, 11.376], [-6.229, 3.082, 11.376], [-9.344, 1.541, 11.376], [-3.114, 4.624, 11.376], [-9.344, -1.541, 11.376], [-3.114, 1.541, 11.376], [-9.344, 3.082, 10.118], [-3.114, 0.0, 10.118], [-9.344, 0.0, 10.118], [-3.114, 3.082, 10.118], [-6.229, 3.082, 9.43], [-12.458, 3.082, 9.43], [-6.229, 0.0, 9.43], [-12.458, 0.0, 9.43], [-8.152, 1.541, 8.119], [-1.923, 4.624, 8.119], [-8.152, -1.541, 8.119], [-1.923, 1.541, 8.119], [-4.306, 1.541, 8.119], [-10.535, 1.541, 8.119], [-4.306, 4.624, 8.119], [-10.535, -1.541, 8.119], [-9.344, 3.082, 8.184], [-3.114, 0.0, 8.184], [-9.344, 0.0, 8.184], [-3.114, 3.082, 8.184], [-6.229, 1.541, 8.184], [-12.458, 1.541, 8.184], [-6.229, 4.624, 8.184], [-12.458, -1.541, 8.184], [-6.229, 3.082, 6.989], [-12.458, 3.082, 6.989], [-6.229, 0.0, 6.989], [-12.458, 0.0, 6.989]]}}, {"contact_thickness": "12 planes", "contact_strains": [-0.0151, -0.0245], "area_A2": 76.8, "weight": 0.5, "values": {"electron_barrier_eV": 0.597, "hole_barrier_eV": 1.508, "work_function_of_slab_underside_eV": 5.969, "vacuum_level_change_on_adding_sheet_eV": -1.619, "rigid_work_of_separation_J_per_m2": 1.542, "spacing_between_outer_planes_A": 1.472}, "largest_force_eV_per_A": 0.035, "structure_from_learned_potential": {"cell_A": [[0.0, 6.165, 0.0], [-12.458, -3.083, 0.0], [0.0, 0.0, 29.069]], "symbols": ["As", "As", "As", "As", "As", "As", "As", "As", "As", "As", "As", "As", "As", "As", "O", "O", "O", "O", "O", "O", "O", "O", "O", "O", "O", "O", "Ir", "Ir", "Ir", "Ir", "Ir", "Ir", "Ir", "Ir", "O", "O", "O", "O", "O", "O", "O", "O", "O", "O", "O", "O", "O", "O", "O", "O", "Ir", "Ir", "Ir", "Ir", "Ir", "Ir", "Ir", "Ir", "O", "O", "O", "O", "O", "O", "O", "O", "O", "O", "O", "O", "O", "O", "O", "O", "Ir", "Ir", "Ir", "Ir", "Ir", "Ir", "Ir", "Ir", "O", "O", "O", "O", "O", "O", "O", "O", "Ir", "Ir", "Ir", "Ir", "Ir", "Ir", "Ir", "Ir", "O", "O", "O", "O", "O", "O", "O", "O", "O", "O", "O", "O"], "positions_A": [[-10.426, 3.334, 20.323], [-9.159, 4.515, 22.065], [-7.228, 3.375, 20.541], [-5.282, 4.315, 21.738], [-8.935, 6.282, 20.376], [-7.165, 7.394, 21.736], [-3.514, 3.201, 20.377], [-1.959, 4.45, 21.749], [-5.219, 6.459, 20.544], [-3.314, 7.596, 22.069], [0.006, 3.299, 20.84], [1.97, 4.452, 21.75], [-2.023, 6.421, 20.332], [0.016, 7.208, 21.624], [0.002, -0.039, 18.994], [-6.354, -0.029, 19.017], [-0.001, 3.112, 19.074], [-6.1, 3.055, 19.02], [-1.908, 4.623, 17.851], [-8.144, -1.55, 17.854], [-1.906, 1.579, 17.808], [-8.149, 1.584, 17.883], [-10.549, 1.54, 17.85], [-4.307, 4.666, 17.882], [-10.551, -1.503, 17.805], [-4.312, 1.532, 17.858], [-3.063, 0.025, 17.873], [-9.313, 0.021, 17.89], [-3.143, 3.103, 17.891], [-9.394, 3.109, 17.871], [0.001, 4.634, 17.748], [-6.22, -1.545, 17.754], [0.001, 1.533, 17.756], [-6.236, 1.537, 17.754], [0.0, 0.0, 16.524], [-6.229, 0.0, 16.524], [0.0, 3.082, 16.524], [-6.229, 3.082, 16.524], [-9.344, 3.082, 15.856], [-3.114, 0.0, 15.856], [-9.344, 0.0, 15.856], [-3.114, 3.082, 15.856], [-11.267, 1.541, 14.586], [-5.038, 4.624, 14.586], [-11.267, -1.541, 14.586], [-5.038, 1.541, 14.586], [-7.42, 1.541, 14.586], [-1.191, 4.624, 14.586], [-7.42, -1.541, 14.586], [-1.191, 1.541, 14.586], [0.0, 0.0, 14.589], [-6.229, 0.0, 14.589], [0.0, 3.082, 14.589], [-6.229, 3.082, 14.589], [-9.344, 1.541, 14.589], [-3.114, 4.624, 14.589], [-9.344, -1.541, 14.589], [-3.114, 1.541, 14.589], [-9.344, 3.082, 13.335], [-3.114, 0.0, 13.335], [-9.344, 0.0, 13.335], [-3.114, 3.082, 13.335], [-6.229, 3.082, 12.632], [-12.458, 3.082, 12.632], [-6.229, 0.0, 12.632], [-12.458, 0.0, 12.632], [-8.152, 1.541, 11.372], [-1.923, 4.624, 11.372], [-8.152, -1.541, 11.372], [-1.923, 1.541, 11.372], [-4.306, 1.541, 11.372], [-10.535, 1.541, 11.372], [-4.306, 4.624, 11.372], [-10.535, -1.541, 11.372], [-9.344, 3.082, 11.376], [-3.114, 0.0, 11.376], [-9.344, 0.0, 11.376], [-3.114, 3.082, 11.376], [-6.229, 1.541, 11.376], [-12.458, 1.541, 11.376], [-6.229, 4.624, 11.376], [-12.458, -1.541, 11.376], [-6.229, 3.082, 10.136], [-12.458, 3.082, 10.136], [-6.229, 0.0, 10.136], [-12.458, 0.0, 10.136], [-3.114, 3.082, 9.439], [-9.344, 3.082, 9.439], [-3.114, 0.0, 9.439], [-9.344, 0.0, 9.439], [-6.229, 3.082, 8.18], [-12.458, 3.082, 8.18], [-6.229, 0.0, 8.18], [-12.458, 0.0, 8.18], [-3.114, 1.541, 8.18], [-9.344, 1.541, 8.18], [-3.114, 4.624, 8.18], [-9.344, -1.541, 8.18], [-5.038, 1.541, 8.088], [-11.267, 1.541, 8.088], [-5.038, 4.624, 8.088], [-11.267, -1.541, 8.088], [-1.191, 1.541, 8.088], [-7.42, 1.541, 8.088], [-1.191, 4.624, 8.088], [-7.42, -1.541, 8.088], [-3.114, 3.082, 7.0], [-9.344, 3.082, 7.0], [-3.114, 0.0, 7.0], [-9.344, 0.0, 7.0]]}, "structure_after_dft": {"cell_A": [[0.0, 6.165, 0.0], [-12.458, -3.083, 0.0], [0.0, 0.0, 29.069]], "symbols": ["As", "As", "As", "As", "As", "As", "As", "As", "As", "As", "As", "As", "As", "As", "O", "O", "O", "O", "O", "O", "O", "O", "O", "O", "O", "O", "Ir", "Ir", "Ir", "Ir", "Ir", "Ir", "Ir", "Ir", "O", "O", "O", "O", "O", "O", "O", "O", "O", "O", "O", "O", "O", "O", "O", "O", "Ir", "Ir", "Ir", "Ir", "Ir", "Ir", "Ir", "Ir", "O", "O", "O", "O", "O", "O", "O", "O", "O", "O", "O", "O", "O", "O", "O", "O", "Ir", "Ir", "Ir", "Ir", "Ir", "Ir", "Ir", "Ir", "O", "O", "O", "O", "O", "O", "O", "O", "Ir", "Ir", "Ir", "Ir", "Ir", "Ir", "Ir", "Ir", "O", "O", "O", "O", "O", "O", "O", "O", "O", "O", "O", "O"], "positions_A": [[-10.482, 3.384, 20.35], [-9.136, 4.519, 22.081], [-7.23, 3.389, 20.525], [-5.286, 4.335, 21.747], [-8.938, 6.3, 20.402], [-7.154, 7.414, 21.745], [-3.509, 3.216, 20.404], [-1.94, 4.481, 21.756], [-5.21, 6.471, 20.521], [-3.318, 7.598, 22.085], [0.006, 3.324, 20.833], [1.953, 4.48, 21.756], [-1.971, 6.469, 20.352], [0.006, 7.282, 21.744], [0.008, -0.034, 18.989], [-6.355, -0.026, 18.993], [0.0, 3.114, 19.07], [-6.1, 3.058, 18.994], [-1.902, 4.631, 17.834], [-8.132, -1.548, 17.811], [-1.9, 1.57, 17.791], [-8.136, 1.58, 17.839], [-10.554, 1.547, 17.832], [-4.32, 4.662, 17.839], [-10.555, -1.512, 17.787], [-4.324, 1.534, 17.81], [-3.078, 0.024, 17.872], [-9.317, 0.021, 17.902], [-3.139, 3.103, 17.902], [-9.378, 3.106, 17.872], [0.002, 4.638, 17.74], [-6.221, -1.545, 17.732], [0.002, 1.53, 17.746], [-6.236, 1.538, 17.732], [0.0, 0.0, 16.522], [-6.229, 0.0, 16.522], [0.0, 3.082, 16.522], [-6.229, 3.082, 16.522], [-9.344, 3.082, 15.851], [-3.114, 0.0, 15.851], [-9.344, 0.0, 15.851], [-3.114, 3.082, 15.851], [-11.267, 1.541, 14.588], [-5.038, 4.624, 14.588], [-11.267, -1.541, 14.588], [-5.038, 1.541, 14.588], [-7.42, 1.541, 14.588], [-1.191, 4.624, 14.588], [-7.42, -1.541, 14.588], [-1.191, 1.541, 14.588], [0.0, 0.0, 14.589], [-6.229, 0.0, 14.589], [0.0, 3.082, 14.589], [-6.229, 3.082, 14.589], [-9.344, 1.541, 14.589], [-3.114, 4.624, 14.589], [-9.344, -1.541, 14.589], [-3.114, 1.541, 14.589], [-9.344, 3.082, 13.339], [-3.114, 0.0, 13.339], [-9.344, 0.0, 13.339], [-3.114, 3.082, 13.339], [-6.229, 3.082, 12.628], [-12.458, 3.082, 12.628], [-6.229, 0.0, 12.628], [-12.458, 0.0, 12.628], [-8.152, 1.541, 11.372], [-1.923, 4.624, 11.372], [-8.152, -1.541, 11.372], [-1.923, 1.541, 11.372], [-4.306, 1.541, 11.372], [-10.535, 1.541, 11.372], [-4.306, 4.624, 11.372], [-10.535, -1.541, 11.372], [-9.344, 3.082, 11.375], [-3.114, 0.0, 11.375], [-9.344, 0.0, 11.375], [-3.114, 3.082, 11.375], [-6.229, 1.541, 11.375], [-12.458, 1.541, 11.375], [-6.229, 4.624, 11.375], [-12.458, -1.541, 11.375], [-6.229, 3.082, 10.127], [-12.458, 3.082, 10.127], [-6.229, 0.0, 10.127], [-12.458, 0.0, 10.127], [-3.114, 3.082, 9.434], [-9.344, 3.082, 9.434], [-3.114, 0.0, 9.434], [-9.344, 0.0, 9.434], [-6.229, 3.082, 8.189], [-12.458, 3.082, 8.189], [-6.229, 0.0, 8.189], [-12.458, 0.0, 8.189], [-3.114, 1.541, 8.189], [-9.344, 1.541, 8.189], [-3.114, 4.624, 8.189], [-9.344, -1.541, 8.189], [-5.038, 1.541, 8.124], [-11.267, 1.541, 8.124], [-5.038, 4.624, 8.124], [-11.267, -1.541, 8.124], [-1.191, 1.541, 8.124], [-7.42, 1.541, 8.124], [-1.191, 4.624, 8.124], [-7.42, -1.541, 8.124], [-3.114, 3.082, 6.993], [-9.344, 3.082, 6.993], [-3.114, 0.0, 6.993], [-9.344, 0.0, 6.993]]}}], "notes_on_the_results": {"notes": ["a bond in the sheet has changed by over 10%, so the barriers only say where the free sheet's edges would lie"]}, "run_times": ["starting structure from the learned potential PET-MAD, 2 runs (86 to 110 atoms): 95 to 134 s each on 16 vCPUs (AMD EPYC, Intel Xeon).", "r²SCAN+rVV10 relaxation in our DFT code (86 atoms): 621 s on 16 vCPUs (Intel Xeon).", "r²SCAN+rVV10 single point in our DFT code, 2 runs (86 to 110 atoms): 138 to 206 s each on 60 vCPUs (AMD EPYC).", "r²SCAN+rVV10 single points on the whole and its two parts in our DFT code (86 atoms): 175 s on 16 vCPUs (AMD EPYC).", "r²SCAN+rVV10 relaxation in our DFT code (110 atoms): 612 s on 60 vCPUs (Intel Xeon).", "r²SCAN+rVV10 single points on the whole and its two parts in our DFT code (110 atoms): 225 s on 60 vCPUs (Intel Xeon)."]}